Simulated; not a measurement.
{"film": "amorphous In–Ga oxide (In:Ga = 2:1)", "defect": "one N in place of an O", "series": "N atoms in place of O in amorphous In–Ga oxide (In:Ga = 2:1), from site to site", "method": "Plane-wave PAW DFT in our DFT code, at the one k-point (¼, ¼, ¼) and at the film's own fixed lattice. r²SCAN found the structures, with the middle of a smooth cutoff at 330 eV in the searches and then at 540 eV. HSE06, DD-PBE0 and HISS are single points at those structures, at 510 eV. DD-PBE0 has 1/ε∞ = 0.259 of exact exchange, by the film's calculated ε∞, and HISS is a double range-separated hybrid. An even number of electrons was relaxed without spin, and then tested for a lower magnetic state in r²SCAN, but not in the hybrids. \"HSE06, relaxed\" is no single point, but has each structure converged again in HSE06. At each charge DFT relaxed starting structures about the site. Where a first round of those gave a form of the wanted sort, with an even number of electrons, a learned potential proposed more. The lowest form of that sort was taken, which needn't be the lowest in the cell. Where hops were searched, it then settled, step by step, into any lower minimum that it reaches with its charge kept, either over less than 0.2 eV or, if that minimum is no hop away, by a way no higher than its lowest hop. The film wasn't annealed about it. At −1 it's the ion N³⁻ at the chosen O's site, or within 2.5 Å of it. At 0 that N has one hole, and at +1 it's bonded to a neighbouring O, wherever the two then lie. A lone N with two holes, or one that is bonded to several O, wasn't searched. A single hole counts as trapped if two atoms have at least 0.45 of its spin in r²SCAN, by Hirshfeld's moments. r²SCAN tends to spread a hole, and to distort the film too little about it. It may find none where a hybrid would, and the hybrids' single points may bind one too weakly. That, or a missed form, would make the correlation energy U too low. A formation energy has the Fermi level at the same method's conduction edge, counts N from ½N₂ and O from ½O₂ at rest, and has Kumagai and Oba's correction for a charge's images. A level (q/q′) is the Fermi level at which those charges' lowest forms tie. Unless they say otherwise, levels are counted from the same method's conduction edge in the perfect cell, with its atoms at rest, so a positive one is in the band. The valence edge is that cell's highest filled level, and a level under it means that the holes would rather be in the band. Two charges' forms may lie at different places, and what is calculated from both then includes the energy of that move. The edges are from a 2×2×2 mesh through Γ. Electrons that spread over more than a quarter of the atoms are the band's, and give no value. Atoms' charges and spins, lengths and harmonic wavenumbers are r²SCAN's, the last with all but the defect's own atoms held. A free energy adds the ideal gases, those atoms' modes and an O₂'s spin states, less the chosen O's three modes for each O of the film that those atoms include or replace, and no other change in the film's vibrations or edges. To see whether the glass itself had relaxed, each of r²SCAN's forms was undone and relaxed, which can miss a gain. A form one hop away wasn't, and may include one. It's the end of a hop that was recorded, and others may end lower. In, Ga and Zn count as bonded to O, F or N within 2.65, 2.35 and 2.5 Å, and to Cl within 0.35 more. Two anions are bonded within 2.1 Å, or 2.3 with Cl. A metal's count of O leaves out an added O₂. Its bond to O is broken or made if it passes that length by 0.15 Å on both sides. Coordinates are in Å from the middle of the defect's anions, or from the O that has most of a lone hole, as are a form's distances to the chosen site and to other forms. The film's change leaves out any atom that is added or taken out, with its bonds.", "film's_making": "The film is modelled by 8 cubic, periodic and stoichiometric cells of 180 atoms, with no surface and no hydrogen of their own. A learned potential cooled each from a melt, at 10 K/ps from 1,900 to 700 K, at no pressure. r²SCAN relaxed the cells to zero pressure, though a cube keeps a shear stress of about 1 GPa, and aged them: it put a vacancy (neutral, and +2) or a proton at each O, or a hydride beside each metal atom, relaxed, undid that and relaxed again, and kept any form that was over 0.04 eV lower with no O–O or metal–metal bond. A wider search can still find lower ones. A sputtered or ALD film isn't made so, and its structure may differ.", "known_errors": "At 30 sites of ten such defects in three compositions, r²SCAN's search was repeated with up to twice the starts and other random shakes. Of their 55 forms, 51 kept their energy within 0.05 eV. The other four differed by 0.3 to 0.5 eV (20 to 35% of r²SCAN's mean gap), two each way, so a search can miss a lower form. In cells four times as large, relaxed again in r²SCAN at the lower cutoff and with no new search, 55 formation energies moved by 0.13 eV, and 39 levels by 0.12 (root mean squares; both about 9% of that gap). Those of charged added O, of two holes and of two trapped electrons moved by up to 0.5. At the same structures, 16 r²SCAN levels differed in VASP by 0.04 eV, and 47 formation energies by 0.08 (root mean squares; 3 and 6% of that gap). From each method's conduction edge, 27 two-electron levels of added O, and of N, F or Cl in an O's place, lay on average 0.60 eV higher in r²SCAN than in the RPA with G₀W₀'s edge, and 0.42 higher in HSE06 (20 and 14% of G₀W₀'s gap). DD-PBE0's and HISS's differed from the RPA's by 2 and 4% of it (root mean squares).", "lab_check": "No energy or level of this defect in an amorphous film was compared with a measurement, so those and their trends with composition are unchecked. In crystals, the enthalpies of making Zn₃N₂, GaN and InN from their metals' oxides and N₂, with O₂ given off, were compared with measured ones, at 298 K and with r²SCAN's harmonic modes. HSE06's were 8% too low (0.39 eV for each N; a root mean square), which misses our bar of 0.2 eV, DD-PBE0's 8%, r²SCAN's 6% and HISS's 3%. HSE06's changes between metals were off by 22% of the measured changes, within our bar of 50%. In crystalline ZnO, the (0/−1) level's depth under the conduction edge was compared with a measured optical threshold. HSE06's was 45% too shallow (0.95 eV), which misses our bar of 0.3 eV, r²SCAN's 72%, DD-PBE0's 30% and HISS's 27%, though a threshold can overstate a level's depth. There HSE06 puts most of the neutral form's hole on N, as is observed. The level's change between oxides is unchecked. HSE06's gap of amorphous InGaZnO₄ is 21% under measured ones, and DD-PBE0's and HISS's are 8 to 9% over.", "cell": {"atoms": "In48 Ga24 O108", "side_Å": 13.2, "film's_density_g/cm³": 6.44}, "site": "cell 5, site 160 (InGa2), an O that was chosen at random, apart from its cell's others", "that_O_in_the_perfect_film": {"its_metals_(and_how_many_O_each_has)": "Ga at 1.85 Å (5 O), Ga at 1.87 Å (5 O), In at 2.30 Å (6 O)", "Bader_charge_e": -1.31, "electron's_potential_energy_over_the_mean_at_O_eV": 0.1, "atoms_within_3.5_Å_of_it_xyz": "O 0.00 0.00 0.00; Ga -1.61 0.49 0.78; Ga 0.94 -1.62 0.04; In 0.80 1.00 -1.92; O 2.26 -0.52 -1.03; O -0.01 -2.67 -1.19; O -2.35 1.68 -0.51; O -2.82 -1.01 -0.36; O -0.64 -0.18 -2.96; O -0.08 -2.72 1.40; O -1.39 2.09 1.82; O -2.08 -0.59 2.24; O 1.93 2.39 -0.63; In -1.74 -1.75 -2.01; In 3.21 0.90 0.31"}, "cell's_gap_eV": {"r²SCAN": 1.41, "HSE06": 2.38, "DD-PBE0": 3.16, "HISS": 3.32, "HSE06, relaxed": 2.33}, "calculated_static_permittivity_in_the_correction": 14.8, "charges": [{"charge": "+1", "starting_structures": "33", "it_is": "N bonded to an O", "bonds": ["O–N at 1.526 Å"], "its_anions": [{"atom": "O", "its_metals_(and_how_many_O_each_has)": "Ga at 2.00 Å (5 O), In at 2.18 Å (7 O)", "Bader_charge_e": -0.86}, {"atom": "N", "its_metals_(and_how_many_O_each_has)": "Ga at 1.91 Å (3 O), Ga at 1.98 Å (5 O), In at 2.13 Å (4 O)", "Bader_charge_e": -0.96}], "from_the_chosen_site_Å": 0.73, "film's_change": {"furthest_move": "O by 2.03 Å", "move_over_0.5_Å": "6 O and 1 In", "bonds_broken": "5 In–O and 1 Ga–O", "bonds_made": "3 In–O and 2 Ga–O"}, "atoms_within_3.5_Å_xyz": "O 0.62 -0.06 0.44; N -0.62 0.06 -0.44; Ga 0.12 -1.78 -0.44; Ga -2.13 0.73 0.51; In -0.03 1.18 -2.15; In 2.41 1.11 0.05; O 1.08 2.62 -0.73; O -0.78 -2.70 1.12; O 0.80 -1.67 -2.41; O 2.03 0.70 -2.28; O 1.65 -2.74 0.09; O -2.62 -0.37 1.93; O 2.55 0.05 2.05; O -1.98 2.31 1.55; O -1.12 -2.94 -1.34", "its_own_atoms'_wavenumbers_cm⁻¹": [840, 663, 528, 407, 334, 262], "highest_filled_Kohn–Sham_level,_where_it's_over_the_valence_edge_and_lies_at_the_defect,_from_the_conduction_edge_eV": {"r²SCAN": -0.99, "HSE06": -1.94, "DD-PBE0": -2.72, "HISS": -2.83, "HSE06, relaxed": -1.9}, "formation_energy_eV": {"r²SCAN": 4.98, "HSE06": 5.14, "DD-PBE0": 5.5, "HISS": 5.89, "HSE06, relaxed": 5.23}, "of_which_the_images'_correction_in_r²SCAN_eV": 0.06, "to_add_for_a_free_energy_eV": {"against": "1 bar of N₂ and 0.2 bar of O₂"}}, {"charge": "0", "starting_structures": "8, of which 2 shared their charge with a band, or had no bond to hold it", "its_anions": [{"atom": "N", "its_metals_(and_how_many_O_each_has)": "Ga at 1.91 Å (4 O), Ga at 1.94 Å (4 O), In at 2.28 Å (5 O)", "Bader_charge_e": -1.13, "spin": 0.81}], "atoms_with_at_least_0.1_of_the_hole's_spin": [{"atom": "N", "its_metals_(and_how_many_O_each_has)": "Ga at 1.91 Å (4 O), Ga at 1.94 Å (4 O), In at 2.28 Å (5 O)", "Bader_charge_e": -1.13, "spin": 0.81, "is_the_defect's_own_atom": true}], "from_the_chosen_site_Å": 0.07, "film's_change": {"furthest_move": "O by 0.56 Å", "move_over_0.5_Å": "1 O", "bonds_broken": "2 In–O", "bonds_made": "2 In–O"}, "atoms_within_3.5_Å_xyz": "N 0.00 0.00 0.00; Ga -1.66 0.49 0.80; Ga 0.97 -1.67 0.06; In 0.79 0.95 -1.91; O 2.35 -0.56 -0.99; O 0.11 -2.54 -1.31; O -2.77 -0.94 -0.38; O -2.38 1.73 -0.49; O -0.65 -0.22 -3.01; O 1.93 2.35 -0.59; O -1.46 2.07 1.87; O -0.12 -2.83 1.37; O -2.17 -0.64 2.23; In -1.72 -1.79 -2.00; In 3.23 0.88 0.33", "formation_energy_eV": {"r²SCAN": 4.5, "HSE06": 4.46, "DD-PBE0": 4.45, "HISS": 4.39, "HSE06, relaxed": 4.57}}, {"charge": "−1", "starting_structures": "25", "it_is": "a nitride ion", "its_anions": [{"atom": "N", "its_metals_(and_how_many_O_each_has)": "Ga at 1.86 Å (3 O), Ga at 1.90 Å (4 O), In at 2.19 Å (5 O), In at 2.37 Å (5 O)", "Bader_charge_e": -1.57}], "from_the_chosen_site_Å": 0.39, "film's_change": {"furthest_move": "In by 0.45 Å", "bonds_broken": "1 In–O"}, "atoms_within_3.5_Å_xyz": "N 0.00 0.00 0.00; Ga -1.32 0.70 1.11; Ga 1.14 -1.48 0.37; In 0.98 1.14 -1.60; In -1.26 -1.31 -1.52; O 2.53 -0.41 -0.67; O 0.25 -2.68 -0.83; O -0.36 -0.01 -2.90; O -2.32 1.81 -0.08; O -2.76 -1.03 -0.07; O 0.06 -2.62 1.75; O -1.84 -0.37 2.56; O -1.10 2.30 2.12; O 2.13 2.54 -0.28", "its_own_atoms'_wavenumbers_cm⁻¹": [779, 560, 365], "highest_filled_Kohn–Sham_level,_where_it's_over_the_valence_edge_and_lies_at_the_defect,_from_the_conduction_edge_eV": {"r²SCAN": -0.83, "HSE06": -1.66, "DD-PBE0": -2.42, "HISS": -2.45, "HSE06, relaxed": -1.75}, "formation_energy_eV": {"r²SCAN": 4.41, "HSE06": 4.19, "DD-PBE0": 3.86, "HISS": 3.95, "HSE06, relaxed": 4.25}, "of_which_the_images'_correction_in_r²SCAN_eV": 0.1, "to_add_for_a_free_energy_eV": {"against": "1 bar of N₂ and 0.2 bar of O₂"}}], "between_the_charges'_forms_in_r²SCAN_Å": {"+1 and 0": 0.7, "+1 and −1": 1.0, "0 and −1": 0.4}, "levels_from_the_conduction_edge_eV": {"(+1/−1)": {"r²SCAN": -0.29, "HSE06": -0.48, "DD-PBE0": -0.82, "HISS": -0.97, "HSE06, relaxed": -0.49}, "(+1/0)": {"r²SCAN": -0.49, "HSE06": -0.68, "DD-PBE0": -1.05, "HISS": -1.5, "HSE06, relaxed": -0.66}, "(0/−1)": {"r²SCAN": -0.09, "HSE06": -0.27, "DD-PBE0": -0.59, "HISS": -0.45, "HSE06, relaxed": -0.32}}, "those_levels_over_the_valence_edge_eV": {"(+1/−1)": {"r²SCAN": 1.13, "HSE06": 1.91, "DD-PBE0": 2.34, "HISS": 2.34, "HSE06, relaxed": 1.84}, "(+1/0)": {"r²SCAN": 0.93, "HSE06": 1.71, "DD-PBE0": 2.12, "HISS": 1.82, "HSE06, relaxed": 1.67}, "(0/−1)": {"r²SCAN": 1.33, "HSE06": 2.11, "DD-PBE0": 2.57, "HISS": 2.87, "HSE06, relaxed": 2.01}}, "correlation_energy_U,_the_second_electron's_level_less_the_first's_eV": {"r²SCAN": 0.4, "HSE06": 0.4, "DD-PBE0": 0.45, "HISS": 1.05, "HSE06, relaxed": 0.34}, "stablest_of_these_charges_at_the_conduction_edge,_before_any_hop": {"r²SCAN": "−1", "HSE06": "−1", "DD-PBE0": "−1", "HISS": "−1", "HSE06, relaxed": "−1"}, "those_methods_agree_on_it": true, "notes": ["HSE06's relaxation of the perfect film moved an atom by 0.6 Å, so its formation energies may include a change of the film's own."], "note_on_the_runs": "A run of rough relaxations has up to four, with the time of all and the steps of the longest.", "run_times": ["rough r²SCAN relaxations of a search, in our DFT code, 33 runs (180 atoms): 91 to 2,167 s each on 4 vCPUs (AMD EPYC, Intel Xeon).", "relaxations with a learned potential, and not DFT, 2 runs (180 atoms): 4 to 7 s each on one shared H100.", "r²SCAN relaxation and single point, in our DFT code, 5 runs (180 atoms): 224 to 802 s each on 8 vCPUs (AMD EPYC, Intel Xeon).", "single points in HSE06, DD-PBE0, HISS, with the search for lower states, in our DFT code, 3 runs (180 atoms): 45 to 94 s each on one H100.", "HSE06 relaxation and single point, in our DFT code, 3 runs (180 atoms): 26 to 50 s each on one H100.", "r²SCAN force constants by finite differences, in our DFT code, 3 runs (180 atoms): 171 to 347 s each on 8 vCPUs (AMD EPYC).", "the molecule N₂ in each method, with its modes, in our DFT code (2 atoms): 376 s on 8 vCPUs (Intel Xeon).", "the molecule O₂ in each method, in our DFT code (2 atoms): 82 s on one H200.", "rough r²SCAN relaxations of a search, in our DFT code (180 atoms): 73 s on 8 vCPUs (AMD EPYC).", "single points in HSE06, DD-PBE0, HISS, with the search for lower states, in our DFT code (180 atoms): 40 s on one H200.", "HSE06 relaxation and single point, in our DFT code (180 atoms): 22 s on one H200.", "single points in r²SCAN, HSE06, DD-PBE0, HISS, with the search for lower states, in our DFT code (180 atoms): 133 s on one H200.", "single points in HSE06, with the search for lower states, in our DFT code (180 atoms): 39 s on one H200."]}